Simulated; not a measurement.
{"formula": "Hf3TiCu2", "space_group": "P4mm", "property": "relaxed structure and formation energy", "method": {"name": "r²SCAN", "program": "dft", "known_error": "On alloys and other crystals with few anions or none in our tests, it missed measured formation enthalpies by 0.05 eV per atom and volumes by 1.5% on average. Its competing phases and elements may have used any of our builds. Put on one zero, their energies agreed within 0.13 meV per atom in nine of ten, but about one magnetic run in fifty ended in another state."}, "notes": ["A learned potential took the relaxation's first steps, and DFT finished it. No distortion of lower symmetry was looked for, except any that an order of spins or orbitals brings, so the crystal may be unstable against one.", "The values with spin–orbit coupling rest on a further run, with no atom moved. All the others leave it out.", "The hull is built from a list of measured and predicted phases of these elements, in the same method. Most of those were relaxed by a learned potential and then loosely by DFT, which in a few left the potential's cell as it was.", "In our tests the cohesive energies of 22 transition metals missed by 0.4 eV per atom on average, and a compound carries its elements' errors in proportion.", "The states at the Fermi level are averaged over about 0.1 eV.", "A label such as Hf1 counts that element's sites, in the structure's order.", "The formation energy is relative to hcp Hf, ω-Ti (lower in r²SCAN than its usual form) and fcc Cu.", "Our list of phases has no other structure of this formula, so none was compared."], "structure": {"cell": {"a": 3.114, "c": 10.943}, "sites": [["Hf", "1a", 0, 0, 0], ["Hf", "1a", 0, 0, 0.3231], ["Hf", "1b", 0.5, 0.5, 0.5181], ["Ti", "1b", 0.5, 0.5, 0.8235], ["Cu", "1a", 0, 0, 0.6868], ["Cu", "1b", 0.5, 0.5, 0.1611]], "relaxed_in": "r²SCAN", "before_relaxation": {"source": "a calculated one from the Open Quantum Materials Database", "space_group": "P4mm", "cell": {"a": 3.133, "c": 10.904}, "sites": [["Hf", "1a", 0, 0, 0], ["Hf", "1a", 0, 0, 0.3252], ["Hf", "1b", 0.5, 0.5, 0.5188], ["Ti", "1b", 0.5, 0.5, 0.825], ["Cu", "1a", 0, 0, 0.6871], ["Cu", "1b", 0.5, 0.5, 0.1627]]}}, "values": {"formation_energy_eV_per_atom": -0.131, "energy_above_hull_meV_per_atom": 13, "cohesive_energy_eV_per_atom": 5.39, "band_gap_eV": 0.0, "states_at_fermi_level_per_eV_per_atom": 0.49, "unenhanced_sommerfeld_coefficient_mJ_per_K2_per_mol_of_atoms": 1.15, "density_g_per_cm3": 11.12, "volume_Å3_per_atom": 17.69, "magnetic_order": "none", "formation_energy_with_spin_orbit_eV_per_atom": -0.134, "band_gap_with_spin_orbit_eV": 0.0, "states_at_fermi_level_with_spin_orbit_per_eV_per_atom": 0.47, "dimensions_of_bonding": 3, "is_polar": true, "nearest_neighbours_Å": {"Ti–Cu": 2.66, "Hf–Cu": 2.82}, "neighbours": {"Hf1": "4 Cu at 2.82 Å, 4 Ti at 2.93 Å and 5 Hf (4 at 3.11 and 1 at 3.54 Å) [1 more Cu at 3.43 Å]", "Hf2": "4 Cu at 2.83 Å and 9 Hf (4 at 3.07, 4 at 3.11 and 1 at 3.54 Å)", "Hf3": "4 Cu at 2.87 Å, 8 Hf (4 at 3.07 and 4 at 3.11 Å) and 1 Ti at 3.34 Å", "Ti": "4 Cu at 2.66 Å, 5 Hf (4 at 2.93 and 1 at 3.34 Å) and 4 Ti at 3.11 Å", "Cu1": "4 Ti at 2.66 Å, 4 Hf at 2.87 Å and 4 Cu at 3.11 Å", "Cu2": "8 Hf (4 at 2.82 and 4 at 2.83 Å) and 4 Cu at 3.11 Å [cuboctahedron]"}, "lowest_mixture_of_other_formulas": [{"formula": "Hf2Cu", "space_group": "I4/mmm", "share_of_atoms": 0.75, "formation_energy_eV_per_atom": -0.153, "structure_is_from": "the Materials Project"}, {"formula": "Ti2Cu", "space_group": "I4/mmm", "share_of_atoms": 0.25, "formation_energy_eV_per_atom": -0.117, "structure_is_from": "the Materials Project"}], "energy_above_that_mixture_meV_per_atom": 13}, "notes_on_the_results": {"notes": ["The relaxed crystal is itself among the listed phases, one from OQMD.", "No lower state came from starting with parallel or opposed spins."]}, "run_times": {"relaxation_and_ground_state": ["The learned potential PET-MAD, first guess at the structure, which DFT may not use (6 atoms): 81 s on 4 vCPUs (AMD EPYC).", "r²SCAN single point, 10 runs: from 13 s (6 atoms, 288 k-points, light settings) to 56 s (12 atoms, 144 k-points, spin-polarised, light settings) on 4 vCPUs (AMD EPYC), summing to 4.7 min.", "r²SCAN relaxation (6 atoms, 392 k-points, 6 steps): 37 s on 4 vCPUs (AMD EPYC).", "r²SCAN single point with band energies (6 atoms, 400 k-points, bands at 196 k-points): 29 s on 4 vCPUs (AMD EPYC).", "r²SCAN single point with density of states (6 atoms, 243 k-points, 1,944-point k-mesh for the density of states): 17 s on 4 vCPUs (AMD EPYC).", "r²SCAN+SOC single point with density of states (6 atoms, 243 k-points, 1,944-point k-mesh for the density of states): 29 s on 16 vCPUs (AMD EPYC).", "Together these used 37 vCPU-minutes."]}}